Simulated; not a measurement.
{"formula": "V2O5", "space_group": "Pnma", "property": "electric field gradients and quadrupole couplings", "method": {"name": "r²SCAN+rVV10", "program": "dft", "known_error": "In our tests on 74 crystals, 83 quadrupole couplings of various elements lay typically 10% from the measured ones, and within 25% four times in five, though small ones can be far off."}, "notes": ["The gradients are for atoms at rest. Vzz is the tensor's principal value of largest size. A coupling is the size of eQVzz/h, for the isotope's tabulated quadrupole moment Q (Stone, IAEA, INDC(NDS)-0833, 2021). A site's number counts its element's sites in the structure's order.", "The remaining notes are on the crystal's structure and ground state.", "In our tests on thirteen oxides of pentavalent V, the gap in r²SCAN was from 13% narrower than the measured one to 30% wider, and more often wider."], "caution": "Some of these results are doubtful; see the notes after them.", "structure": {"cell": {"a": 9.897, "b": 3.555, "c": 9.849}, "sites": [["V", "4c", 0.0703, 0.25, 0.1064], ["V", "4c", 0.374, 0.25, 0.0168], ["O", "4c", 0.0711, 0.25, 0.5372], ["O", "4c", 0.2441, 0.25, 0.1437], ["O", "4c", 0.2882, 0.25, 0.8826], ["O", "4c", 0.4359, 0.25, 0.544], ["O", "4c", 0.4955, 0.25, 0.2523]], "relaxed_in": "r²SCAN+rVV10", "starting_structure": "a calculated one from the Materials Project"}, "values": {"sites": {"V1": {"Vzz_1e21_V_per_m2": -1.27, "asymmetry": 0.55, "Vzz_axis": "at 57° to its shortest bond (to O)", "isotope": "51V", "quadrupole_coupling_size_MHz": 1.6, "highest_NQR_line_MHz": 0.332}, "V2": {"Vzz_1e21_V_per_m2": 1.25, "asymmetry": 0.28, "Vzz_axis": "at 68° to its shortest bond (to O)", "isotope": "51V", "quadrupole_coupling_size_MHz": 1.57, "highest_NQR_line_MHz": 0.334}, "O1": {"Vzz_1e21_V_per_m2": -5.35, "asymmetry": 0.62, "isotope": "17O", "quadrupole_coupling_size_MHz": 3.31, "highest_NQR_line_MHz": 0.933}, "O2": {"Vzz_1e21_V_per_m2": -4.46, "asymmetry": 0.05, "isotope": "17O", "quadrupole_coupling_size_MHz": 2.76, "highest_NQR_line_MHz": 0.828}, "O3": {"Vzz_1e21_V_per_m2": -2.09, "asymmetry": 0.28, "isotope": "17O", "quadrupole_coupling_size_MHz": 1.29, "highest_NQR_line_MHz": 0.382}, "O4": {"Vzz_1e21_V_per_m2": -4.69, "asymmetry": 0.76, "isotope": "17O", "quadrupole_coupling_size_MHz": 2.9, "highest_NQR_line_MHz": 0.799}, "O5": {"Vzz_1e21_V_per_m2": 1.33, "asymmetry": 0.97, "isotope": "17O", "quadrupole_coupling_size_MHz": 0.825, "highest_NQR_line_MHz": 0.219}}}, "ground_state": {"method": "r²SCAN+rVV10", "program": "dft", "energy_above_hull_meV_per_atom": 26, "magnetic_order": "none"}, "notes_on_the_results": {"notes": ["By Löwdin's projections, V1's d orbitals hold 3.22 electrons, and dxy + dx²−y² − (dxz + dyz)/2 − dz² is −0.04, with z along the axis of Vzz; V2's d orbitals hold 3.21 electrons, and dxy + dx²−y² − (dxz + dyz)/2 − dz² is +0.10, with z along the axis of Vzz. These counts move charge from anions to cations, so they compare only between sites with like neighbours, and to about 0.03 electron. A positive imbalance makes Vzz more positive, but uneven p orbitals, which aren't counted, often outweigh it.", "Where the asymmetry is near 1, Vzz's sign and axis say little.", "The remaining notes are on the crystal's structure and ground state.", "The crystal lies 26 meV per atom above another structure of this formula, one from our own calculations in space group P4/n."]}, "run_times": {"this_property": ["r²SCAN+rVV10 single point with electric field gradients (28 atoms, 108 k-points): 16 s on 16 vCPUs (AMD EPYC).", "r²SCAN+rVV10 single point (28 atoms, 108 k-points): 19 s on 16 vCPUs (AMD EPYC).", "Together these used 9.3 vCPU-minutes."]}}